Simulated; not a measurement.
{"fragment": "SiF2I2", "formula": "SiF2I2", "face": "CoSi₂(111)", "about": "Part of a network of reactions for the thermal atomic layer deposition of CoSi2 on itself. The slab was cut from the crystal at rev-vdW-DF2's lattice (a = 5.349 Å), and is 10.7 Å thick, with its lowest 50% of atoms held and Si outermost. In rev-vdW-DF2 it had the lowest surface energy of 18 endings of 9 low-index faces that aren't polar, each in its smallest cell, at chemical potentials midway between those of the film's equilibria with its two neighbouring solids. In rev-vdW-DF2's tests of this slab with Cl, CO and an adatom, a finer k-mesh than the energies' moved an energy of adsorption by up to 0.02 eV (1.6%), a wider cell (where the site was the same) by 0.01 eV (1.2%), and more held layers by 0.09 eV (7.5%), where the percentages are of those energies' mean size.", "method": "Plane-wave PAW DFT. rev-vdW-DF2 made the structures and vibrations, from starts that learned potentials proposed, and r²SCAN+rVV10, optB88-vdW and RPBE are single points on those structures. optB88-vdW is close kin to rev-vdW-DF2, so their agreement shows little, and RPBE has no dispersion, so it binds large fragments too weakly. A star marks what is adsorbed. Each fragment is alone in its cell on a clean face, where a film that grows is crowded and rough. Energies are electronic, with no zero-point energy unless they say so. The slab is Co36Si72, with its lowest 54 atoms held, in a cell of 1.12 nm² by 30 Å, with a dipole correction. Its k-mesh is 2×2 shifted for structures and 3×3 shifted for energies, which are extrapolated from a Gaussian smearing of 0.2 eV. Each energy had a search for lower electronic states. rev-vdW-DF2's also tested for a magnet, and the other methods have spin only where it found one. Free molecules and solids were relaxed in rev-vdW-DF2 too, in cells and meshes of their own, and each method has one cutoff for them and the slab. Atoms count as bonded within 1.22 times the sum of their covalent radii plus 0.1 Å, and hollows of different stacking aren't told apart. Wavenumbers are with the slab held still, so by the reduced mass the stretch of a bond to one of its atoms is too low, by up to about half where that atom is much the lighter.", "search": "The learned potential PET-MAD relaxed 112 starts, which were made by bringing the free molecule down onto the face, so a form that lies behind a barrier isn't among them. It then tried 96 changes to the lowest. Another learned potential relaxed 144 more starts. DFT relaxed 5 of the proposed structures.", "known_errors": ["Against 9 binding energies of H, O and small molecules on Ru, Rh and Ir, derived from measurements, the mean absolute error was 0.33 eV (29% of the mean size) in rev-vdW-DF2, 0.49 (43%) in r²SCAN+rVV10, 0.33 (29%) in optB88-vdW and 0.29 (25%) in RPBE. In rev-vdW-DF2, all of them were too strong. RPBE's error is mostly that of NH₃ and two alkanes, which it binds too weakly or not at all. In rev-vdW-DF2, 7 differences between them of over 0.2 eV (0.61 on average) were 25% off, and 100% had the right sign. So rev-vdW-DF2 missed our pass mark (0.2 eV and 25%, with differences under 50% off and 85% right in sign). Trends between faces are barely tested. No measured case had a halogen, a precursor or a large ligand, or was on Mo or a compound.", "A random 75 early fragments were searched again, about three times as hard and from another seed. In rev-vdW-DF2 that found a state over 0.1 eV lower (3% of a mean formation energy) in 6 of them, by at most 0.8 eV. The larger ones among them had had about 50 to 65 starts on PET-MAD, where later ones have 112."], "adsorption_energy_eV": {"reaction": "SiF2I2(g) → SiF2I2*", "rev-vdW-DF2": -0.47, "r²SCAN+rVV10": -0.5, "optB88-vdW": -0.59, "RPBE": 0.23, "range": "0.82 eV, 183% of their mean size (0.12 eV without RPBE)", "signs": "differ, but only by RPBE's"}, "formation_energy_eV": {"reaction": "2 HF(g) + SiH4(g) + 2 HI(g) → SiF2I2* + 4 H2(g)", "rev-vdW-DF2": -4.23, "r²SCAN+rVV10": -4.49, "optB88-vdW": -4.49, "RPBE": -3.13, "range": "1.36 eV, 33% of their mean size (0.26 eV without RPBE)", "signs": "agree"}, "desorption": {"about": "Whole, by detailed balance with an ideal gas, assuming that every collision sticks with no barrier, on 15 sites a nm². It may react sooner. The adsorbate's atoms vibrate harmonically on a rigid slab, with imaginary modes and those under 50 cm⁻¹ raised to that, which understates the entropy of what is loosely bound.", "°C": [200, 300, 400], "rev-vdW-DF2_zero_point_change_on_adsorbing_eV": 0.02, "free_energy_of_adsorption_at_10_Pa_eV": {"rev-vdW-DF2": [0.85, 1.11, 1.36], "r²SCAN+rVV10": [0.82, 1.08, 1.34], "optB88-vdW": [0.73, 0.99, 1.25]}, "log10_rate_constant_per_s": {"rev-vdW-DF2": [12.7, 13.4, 13.8], "r²SCAN+rVV10": [12.4, 13.1, 13.6], "optB88-vdW": [11.4, 12.3, 12.9], "range": [1.3, 1.1, 0.9]}, "unbound_at_this_structure_or_too_weakly_bound_for_a_rate_in": ["RPBE"]}, "in_rev-vdW-DF2": {"bonded": "no bond to the slab", "bonds_to_the_slab_Å": "none, and the nearest contact is 3.69 Å", "own_bonds_Å": {"F1–Si2": 1.59, "Si2–F3": 1.59, "Si2–I4": 2.42, "Si2–I5": 2.43}, "bader_charge_e": -0.01, "bader_charges_e": {"F1": -0.85, "Si2": 2.63, "F3": -0.84, "I4": -0.47, "I5": -0.47}, "work_function_eV": {"clean": 5.15, "with_it": 5.16}, "largest_move_of_a_slab_atom_Å": 0.01, "wavenumbers_cm-1": "4 8 14 25 26 29 79 157 186 204 212 353 444 832 912", "structure_Å": "F1 0.00 0.00 3.14; Si2 1.23 -0.63 3.94; F3 0.90 -0.46 5.49; I4 1.39 -2.99 3.41; I5 3.23 0.63 3.40"}, "run_times": ["a search for a fragment's poses with the learned potential PET-MAD (113 atoms): 588 s on 16 vCPUs (Intel Xeon).", "relaxations with a learned potential, and not DFT (113 atoms): 18 s on one shared H100.", "rev-vdW-DF2 relaxation of a slab, 6 runs (108 to 113 atoms): 32 to 274 s each on 16 vCPUs (AMD EPYC, Intel Xeon).", "rev-vdW-DF2 single point on a slab, with a search for lower electronic states, 3 runs (108 to 113 atoms): 27 to 1,129 s each on 16 vCPUs (AMD EPYC, Intel Xeon).", "r²SCAN+rVV10 single point on a slab, with a search for lower electronic states, 2 runs (108 to 113 atoms): 159 to 174 s each on 16 vCPUs (AMD EPYC).", "optB88-vdW single point on a slab, with a search for lower electronic states, 2 runs (108 to 113 atoms): 43 to 85 s each on 16 vCPUs (AMD EPYC, Intel Xeon).", "RPBE single point on a slab, with a search for lower electronic states, 2 runs (108 to 113 atoms): 38 to 57 s each on 16 vCPUs (AMD EPYC).", "rev-vdW-DF2 force constants of an adsorbate by finite differences in the DFT code (113 atoms): 1,023 s on 16 vCPUs (Intel Xeon)."]}